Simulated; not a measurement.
{"formula": "Bi2O3", "space_group": "P2_1/c", "property": "relaxed structure and ground state", "method": {"name": "PBEsol", "program": "dft", "in_general": "The crystal is relaxed with density functional theory in a plane-wave PAW code, using PBEsol, a GGA functional, with spin. DFT starts from a learned potential's guess (PET-MAD or PET-OMat) where that lies near the starting structure, and from the starting structure too where the guess goes far. A few collinear magnetic orders are tried wherever a moment survives, and the relaxation keeps the starting symmetry unless such an order lowers it. All this is at 0 K, for perfectly ordered crystals, without zero-point energy, spin–orbit coupling, a Hubbard U or long-range dispersion forces.", "caveats": ["Spin–orbit coupling, which is left out, may narrow this gap. In our tests on 266 insulators with bismuth, pooled over methods from PBE and r²SCAN to hybrids and G₀W₀, it took 0.45 eV off the gap in the median, and up to 1.7."]}, "values": {"volume_Å3_per_atom": 16.27, "density_g_per_cm3": 9.51, "formation_energy_eV_per_atom": -1.254, "band_gap_eV": 2.17, "least_direct_gap_eV": 2.4, "magnetic_order": "none"}, "structure": {"cell": {"a": 5.853, "b": 8.098, "c": 7.424, "beta": 112.39}, "sites": [["Bi", "4e", 0.0219, 0.1869, 0.367], ["Bi", "4e", 0.4595, 0.5437, 0.7238], ["O", "4e", 0.2299, 0.5321, 0.9871], ["O", "4e", 0.2643, 0.5507, 0.3759], ["O", "4e", 0.2774, 0.2036, 0.2075]], "relaxed_in": "PBEsol", "starting_structure": "a measured one from the Crystallography Open Database", "before_relaxation": {"space_group": "P2_1/c", "cell": {"a": 5.844, "b": 8.157, "c": 7.503, "beta": 112.97}, "sites": [["Bi", "4e", 0.0227, 0.1837, 0.3615], ["Bi", "4e", 0.4599, 0.5426, 0.7238], ["O", "4e", 0.232, 0.5283, 0.9894], ["O", "4e", 0.2649, 0.5477, 0.3728], ["O", "4e", 0.2771, 0.1957, 0.2074]]}}, "measured": ["Measured at an unlisted temperature: a = 5.844 Å, b = 8.157 Å, c = 7.503 Å and β = 112.97° (Ivanov et al., Powder Diffraction 16, 227, 2001; COD 1526458). The relaxed volume is 1.2% smaller. In the measured cell, the relaxed fractional coordinates put every atom within 0.07 Å of its measured place."], "notes_on_the_results": {"notes": ["Relaxed Bi₂O₃: space group P2_1/c, 20 atoms in the primitive cell, 16.27 Å³ per atom, 9.51 g/cm³", "Neighbours: Bi1 has 5 O at 2.14 to 2.56 Å. Bi2 has 6 O at 2.16 to 2.76 Å. O1 has 4 Bi at 2.14 to 2.76 Å. O2 has 3 Bi (1 at 2.16, 1 at 2.23 and 1 at 2.39 Å). O3 has 4 Bi at 2.24 to 2.56 Å. The shortest Bi–Bi distance is 3.42 Å.", "Formation energy: −1.254 eV per atom, from rhombohedral Bi (space group R-3m) and O₂ molecules.", "Magnetism: no moments survive from a start with parallel spins.", "Band gap (PBEsol): 2.17 eV, indirect, from a point near k = (0.14, 0, −0.51) to Γ. The least direct gap is 2.40 eV, at a point near k = (0.29, 0, 0.29). Spin–orbit coupling, which is left out, may narrow this gap. In our tests on 266 insulators with bismuth, pooled over methods from PBE and r²SCAN to hybrids and G₀W₀, it took 0.45 eV off the gap in the median, and up to 1.7. Here k is in the reciprocal axes of the conventional cell."]}, "run_times": {"this_calculation": ["PBEsol single point, 2 runs (20 atoms): 11 s (120 k-points) and 48 s (36 k-points, spin-polarised) on 4 vCPUs.", "PBEsol relaxation (20 atoms, 36 k-points, 8 steps): 13 s on 16 vCPUs (AMD EPYC).", "PBEsol single point with band energies (20 atoms, 36 k-points, bands at 89 k-points): 9 s on 16 vCPUs (AMD EPYC).", "PBEsol single point with band energies (20 atoms, 36 k-points, bands at 36 k-points): 15 s on 4 vCPUs (AMD EPYC).", "Together these used 11 vCPU-minutes."]}}